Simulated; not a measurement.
{"material": "amorphous SiO₂/largely crystalline HfO₂ with an oxide layer of 75% Li and 25% V", "family": "dipole layers between amorphous silica and largely crystalline hafnia", "design": {"dopant": "V", "codopant": "Li", "share": 75}, "added_cations_1e14_per_cm2": {"Li": 5.44, "V": 1.81}, "method": "Learned potentials made this structure. NEP89 quenched the two films, and PET-MAD relaxed them, and then, with every mass set to 25 u, melted the middle of the stack at 5000 K, held it at 3200 K for 4.5 ps, cooled it to 1400 K in 9 ps and then to 100 K, and relaxed it. r²SCAN at 500 eV (PAW, Γ point, dipole correction) then relaxed it for up to 12 steps, towards 0.12 eV/Å. Atoms tagged 0 stayed where the potentials put them, and those tagged 2 moved as one body. The undoped stacks' and crystalline oxides' values were calculated beforehand in the DFT code, with the same PAW files. A threshold shift is the vacuum step of a blank, which is the same stack with a layer of HfO₂, less this stack's.", "check_against_measurements": "This method missed its check: for six elements, differences between mean shifts were 0.32 V off, where 0.25 was allowed and predicting no change gives 0.44. That supports a large change's direction, and not its size. The other quantities are unchecked. No measured shift was compared for Li. No measured shift was compared for V.", "limits": "There is no silicon channel, gate metal or fixed charge, and the layer was put at the interface by hand. The potentials have no explicit long-range electrostatics. PET-MAD's energies favour large dipoles more than r²SCAN's do, so it probably exaggerates differences between layers. The slab's free faces can set its gap. The melt's height is fixed by an assumed volume for each oxide, which the added thickness mostly repeats.", "note": "This is one small glass. Its step scatters from glass to glass by 0.6 to 1.2 V, depending on the layer, so only the mean of many is a prediction. A state's shares are as the DFT code divides it among the atoms, and another division would give other shares.", "zero_of_the_shifts": "The blank only adds HfO₂ to HfO₂, which should shift nothing, yet its vacuum step lies 0.26 ± 0.05 V from that of the stack with no layer, for an unknown cause. So the zero of these shifts is unsure by about that much, and those from the blank were mostly more negative than the measured ones.", "threshold_shift_of_all_cells_V": {"mean": -0.813, "standard_error": 0.087, "cells": 126, "mean_from_the_stack_with_no_layer": -0.547}, "r2SCAN": {"vacuum_step_hafnia_less_silica_eV": -2.002, "slab_gap_eV": 1.915, "highest_filled_state_shares": {"Si": 0.05, "O": 0.93, "Hf": 0.0, "Li": 0.02, "V": 0.0}, "lowest_empty_state_shares": {"Si": 0.0, "O": 0.27, "Hf": 0.04, "Li": 0.0, "V": 0.69}, "threshold_shift_V": 0.522, "largest_force_left_eV_per_angstrom": 0.104, "dopants": {"Li": {"effective_coordination_number": 3.03, "oxygen_bond_angstrom": 1.906, "share_of_its_oxygens_on_Si": 0.5, "share_of_its_oxygens_on_Hf": 0.5}, "V": {"effective_coordination_number": 3.87, "oxygen_bond_angstrom": 1.703, "share_of_its_oxygens_on_Si": 0.0, "share_of_its_oxygens_on_Hf": 0.71}}, "Si_O_Si_bridges": 44, "oxygens_on_one_Si": 8, "O_O_bonds": 0}, "structure_from_the_learned_potentials": {"cell_angstrom": [10.5, 10.5, 28.0], "elements": "Si O Si O O O O O O Si O O Si O O O Si O O O Si O O O Si O O O O O Si O Si Si Si Si Si Si O O O O O Si Si O O O Si O O Si O Si Si O O Si O Si O O O O Si O O O O O Si O O Hf O O O O O O O O Hf Hf O Hf O O Hf O O O O O O O O O Hf Hf Hf Hf Hf Hf Hf O Hf O O O O O Hf Hf Hf Hf O O O Hf O O O Hf O O O Hf O O O O O Hf Hf O O O O Hf O Hf O O O O Li V O O Li Li Li O Li O O V O Li", "tags": "0010100110000100011111110000010100001110001101101101011001100100011011102112212211121121212121122212121112211112112122112222112222121221121212211111111111111111", "positions_angstrom": [[4.132, 8.754, 5.913], [2.688, 8.373, 5.211], [9.314, 9.827, 12.716], [7.721, 10.191, 6.274], [8.866, 8.673, 11.679], [3.812, 10.216, 6.52], [1.936, 1.716, 6.031], [3.383, 3.571, 9.695], [2.979, 8.981, 12.233], [5.612, 3.394, 6.624], [0.353, 2.418, 8.121], [10.269, 0.332, 6.627], [8.254, 7.881, 8.448], [9.219, 2.756, 10.387], [8.756, 3.938, 7.883], [3.432, 5.638, 8.331], [9.342, 2.672, 8.714], [2.535, 1.327, 11.012], [5.182, 9.744, 15.031], [5.01, 1.993, 10.251], [4.123, 8.33, 11.202], [5.696, 4.8, 10.495], [5.863, 4.826, 13.068], [1.435, 6.333, 10.045], [0.407, 1.832, 6.582], [3.043, 1.366, 8.3], [9.001, 9.326, 8.431], [4.945, 4.82, 6.201], [0.233, 7.231, 5.532], [9.65, 6.126, 11.362], [9.237, 6.753, 5.971], [3.409, 7.968, 9.762], [8.638, 3.799, 6.256], [2.546, 6.866, 8.956], [3.883, 5.871, 6.776], [1.753, 7.31, 6.058], [0.776, 6.153, 11.52], [7.3, 4.527, 13.81], [0.47, 9.937, 12.666], [9.83, 2.774, 5.755], [2.514, 5.866, 5.881], [5.71, 3.415, 8.229], [0.888, 4.483, 14.827], [1.208, 3.718, 13.412], [7.04, 8.724, 6.055], [6.774, 4.314, 15.32], [0.039, 2.676, 12.786], [8.46, 1.379, 8.236], [5.025, 3.584, 9.681], [8.796, 0.83, 12.259], [4.424, 7.41, 6.801], [8.414, 7.171, 11.288], [5.634, 8.903, 5.25], [5.716, 5.812, 11.794], [9.098, 2.454, 12.033], [9.16, 6.843, 7.594], [8.917, 5.226, 5.543], [3.315, 1.918, 9.803], [7.888, 7.2, 9.79], [3.354, 1.25, 6.732], [6.888, 8.104, 7.576], [1.339, 4.81, 12.211], [7.098, 3.296, 5.959], [4.581, 2.198, 6.22], [8.854, 0.055, 7.386], [2.684, 10.296, 17.02], [5.341, 9.293, 11.1], [1.863, 7.658, 7.678], [7.063, 6.7, 11.998], [4.455, 6.801, 11.815], [1.616, 8.769, 13.049], [8.114, 7.74, 5.308], [9.104, 1.412, 22.735], [6.785, 1.601, 17.393], [7.948, 4.957, 19.104], [6.295, 1.41, 22.785], [9.105, 4.915, 22.732], [8.1, 8.377, 19.181], [1.365, 3.161, 20.973], [3.86, 8.411, 22.736], [5.456, 9.192, 17.762], [5.345, 6.29, 17.716], [1.297, 8.439, 16.583], [10.399, 10.159, 22.362], [7.322, 1.239, 15.167], [3.927, 3.022, 18.662], [3.855, 1.417, 22.731], [10.413, 7.456, 15.659], [7.732, 1.412, 21.262], [5.15, 1.255, 18.633], [3.896, 6.66, 20.776], [3.727, 7.882, 16.254], [9.111, 8.413, 22.736], [5.315, 1.391, 13.132], [1.982, 6.46, 17.192], [3.852, 4.915, 22.736], [6.294, 4.91, 22.786], [3.89, 3.168, 20.776], [6.846, 4.994, 17.201], [5.149, 6.662, 22.362], [8.561, 7.346, 15.052], [2.484, 4.913, 21.26], [9.34, 3.15, 18.66], [9.274, 6.73, 18.686], [3.587, 6.624, 18.474], [6.615, 3.162, 20.972], [10.402, 6.662, 22.357], [10.442, 4.982, 18.357], [8.329, 6.446, 16.925], [8.019, 3.172, 17.201], [0.1, 2.861, 16.974], [9.141, 3.16, 20.778], [1.209, 4.588, 16.769], [1.255, 1.303, 17.48], [7.732, 4.912, 21.262], [3.91, 10.175, 18.652], [9.144, 10.16, 20.778], [1.046, 4.912, 22.783], [7.912, 10.412, 17.202], [9.245, 10.03, 18.586], [1.045, 1.411, 22.789], [6.301, 8.413, 22.787], [6.618, 10.161, 20.97], [5.144, 3.162, 22.36], [8.413, 5.732, 13.976], [7.906, 1.522, 19.156], [6.62, 6.663, 20.975], [5.152, 10.16, 22.36], [1.368, 10.162, 20.974], [3.895, 10.158, 20.779], [0.032, 8.295, 18.326], [9.145, 6.663, 20.776], [0.101, 10.29, 16.777], [2.487, 8.413, 21.262], [2.481, 1.412, 21.262], [2.629, 1.381, 19.106], [2.944, 4.822, 19.099], [1.371, 6.664, 20.968], [1.863, 8.985, 14.634], [10.395, 3.16, 22.362], [10.435, 1.29, 18.952], [7.737, 8.412, 21.263], [1.052, 8.41, 22.785], [2.89, 8.422, 19.099], [6.54, 7.533, 15.466], [8.011, 3.357, 12.848], [3.309, 9.951, 15.206], [5.751, 0.93, 14.661], [2.647, 3.102, 17.003], [1.003, 7.351, 12.597], [3.682, 2.11, 12.389], [8.884, 0.102, 15.595], [3.551, 2.906, 15.189], [8.795, 9.281, 14.164], [5.702, 0.505, 11.304], [5.582, 3.571, 17.862], [4.92, 1.752, 15.889], [5.306, 8.425, 16.226], [2.476, 2.765, 13.657], [1.278, 1.185, 12.249]]}, "structure_after_r2SCAN": {"cell_angstrom": [10.5, 10.5, 28.0], "elements": "Si O Si O O O O O O Si O O Si O O O Si O O O Si O O O Si O O O O O Si O Si Si Si Si Si Si O O O O O Si Si O O O Si O O Si O Si Si O O Si O Si O O O O Si O O O O O Si O O Hf O O O O O O O O Hf Hf O Hf O O Hf O O O O O O O O O Hf Hf Hf Hf Hf Hf Hf O Hf O O O O O Hf Hf Hf Hf O O O Hf O O O Hf O O O Hf O O O O O Hf Hf O O O O Hf O Hf O O O O Li V O O Li Li Li O Li O O V O Li", "tags": "0010100110000100011111110000010100001110001101101101011001100100011011102112212211121121212121122212121112211112112122112222112222121221121212211111111111111111", "positions_angstrom": [[4.132, 8.754, 5.913], [2.688, 8.373, 5.211], [9.43, 9.552, 12.572], [7.721, 10.191, 6.274], [9.05, 8.488, 11.429], [3.812, 10.216, 6.52], [1.936, 1.716, 6.031], [3.406, 3.558, 9.731], [3.081, 8.861, 12.235], [5.612, 3.394, 6.624], [0.353, 2.418, 8.121], [10.269, 0.332, 6.627], [8.254, 7.881, 8.448], [9.265, 2.652, 10.369], [8.756, 3.938, 7.883], [3.432, 5.638, 8.331], [9.342, 2.672, 8.714], [2.584, 1.227, 10.968], [5.238, 9.256, 14.667], [5.033, 1.965, 10.233], [4.222, 8.239, 11.191], [5.781, 4.76, 10.466], [5.935, 4.664, 13.004], [1.443, 6.222, 9.974], [0.407, 1.832, 6.582], [3.043, 1.366, 8.3], [9.001, 9.326, 8.431], [4.945, 4.82, 6.201], [0.233, 7.231, 5.532], [9.68, 5.918, 11.262], [9.237, 6.753, 5.971], [3.421, 7.916, 9.795], [8.638, 3.799, 6.256], [2.546, 6.866, 8.956], [3.883, 5.871, 6.776], [1.753, 7.31, 6.058], [0.804, 5.941, 11.428], [7.328, 4.133, 13.689], [0.575, 9.724, 12.591], [9.83, 2.774, 5.755], [2.514, 5.866, 5.881], [5.71, 3.415, 8.229], [0.93, 4.162, 14.731], [1.266, 3.467, 13.296], [7.04, 8.724, 6.055], [6.791, 3.772, 15.156], [0.071, 2.432, 12.734], [8.46, 1.379, 8.236], [5.048, 3.562, 9.683], [8.9, 0.554, 12.141], [4.424, 7.41, 6.801], [8.483, 7.0, 11.168], [5.634, 8.903, 5.25], [5.828, 5.726, 11.792], [9.153, 2.185, 11.955], [9.16, 6.843, 7.594], [8.917, 5.226, 5.543], [3.337, 1.901, 9.791], [7.836, 7.075, 9.723], [3.354, 1.25, 6.732], [6.888, 8.104, 7.576], [1.348, 4.583, 12.108], [7.098, 3.296, 5.959], [4.581, 2.198, 6.22], [8.854, 0.055, 7.386], [2.824, 9.74, 16.83], [5.449, 9.183, 11.059], [1.863, 7.658, 7.678], [7.2, 6.589, 12.036], [4.577, 6.725, 11.817], [1.69, 8.538, 12.956], [8.114, 7.74, 5.308], [9.253, 0.802, 22.51], [6.919, 1.023, 17.175], [8.087, 4.36, 18.885], [6.444, 0.8, 22.56], [9.254, 4.305, 22.507], [8.23, 7.793, 18.96], [1.514, 2.551, 20.748], [4.009, 7.801, 22.511], [5.557, 8.658, 17.418], [5.447, 5.676, 17.514], [1.457, 7.883, 16.414], [10.548, 9.549, 22.136], [7.426, 0.702, 14.968], [4.078, 2.419, 18.44], [4.004, 0.807, 22.506], [10.516, 6.987, 15.502], [7.881, 0.802, 21.037], [5.295, 0.664, 18.434], [4.045, 6.05, 20.551], [3.827, 7.322, 15.906], [9.259, 7.803, 22.51], [5.404, 1.124, 12.988], [2.137, 5.902, 17.01], [4.001, 4.305, 22.511], [6.443, 4.3, 22.561], [4.038, 2.558, 20.551], [6.969, 4.431, 17.028], [5.298, 6.051, 22.137], [8.679, 6.882, 14.863], [2.632, 4.302, 21.035], [9.472, 2.574, 18.431], [9.409, 6.17, 18.454], [3.725, 6.015, 18.298], [6.764, 2.552, 20.747], [10.55, 6.051, 22.132], [10.576, 4.413, 18.173], [8.425, 5.912, 16.712], [8.164, 2.582, 16.964], [0.258, 2.298, 16.778], [9.29, 2.55, 20.553], [1.37, 4.031, 16.631], [1.383, 0.731, 17.296], [7.88, 4.302, 21.036], [4.063, 9.59, 18.422], [9.293, 9.55, 20.553], [1.194, 4.302, 22.558], [8.047, 9.822, 16.977], [9.376, 9.46, 18.369], [1.193, 0.8, 22.564], [6.45, 7.803, 22.562], [6.767, 9.55, 20.745], [5.293, 2.552, 22.134], [8.528, 5.232, 13.873], [8.052, 0.918, 18.928], [6.769, 6.053, 20.75], [5.301, 9.55, 22.135], [1.517, 9.552, 20.748], [4.043, 9.548, 20.554], [0.183, 7.717, 18.16], [9.293, 6.053, 20.55], [0.226, 9.724, 16.634], [2.636, 7.803, 21.037], [2.63, 0.802, 21.037], [2.778, 0.788, 18.896], [3.057, 4.21, 18.882], [1.52, 6.053, 20.743], [1.902, 8.644, 14.541], [10.544, 2.55, 22.137], [10.579, 0.728, 18.772], [7.885, 7.802, 21.038], [1.2, 7.8, 22.56], [3.054, 7.832, 18.87], [6.654, 7.043, 15.224], [7.951, 2.965, 12.709], [3.39, 9.563, 15.004], [5.851, 0.46, 14.435], [2.808, 2.539, 16.79], [1.084, 7.131, 12.491], [3.8, 1.904, 12.286], [9.039, -0.404, 15.418], [3.723, 2.46, 15.013], [8.92, 8.855, 13.957], [5.81, 0.41, 11.117], [5.753, 2.97, 17.692], [5.026, 1.18, 15.73], [5.368, 7.945, 15.862], [2.553, 2.53, 13.521], [1.387, 0.973, 12.235]]}, "run_times": ["melt and quench of 2 cells with the learned potential PET-MAD, 64 runs (160 atoms): 2,052 to 5,844 s each on 4 vCPUs (AMD EPYC, Intel Xeon).", "r²SCAN relaxation, 127 runs (160 atoms): 99 to 671 s each on 16 vCPUs (AMD EPYC, Intel Xeon).", "HSE06 single point, 4 runs (160 atoms): 463 to 882 s each on 16 vCPUs (AMD EPYC, Intel Xeon)."]}